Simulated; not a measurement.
{"material": "amorphous SiO₂/largely crystalline HfO₂ with an oxide layer of 75% Ac and 25% Pm", "family": "dipole layers between amorphous silica and largely crystalline hafnia", "design": {"dopant": "Ac", "codopant": "Pm", "share": 25}, "added_cations_1e14_per_cm2": {"Ac": 5.44, "Pm": 1.81}, "method": "Learned potentials made this structure. NEP89 quenched the two films, and PET-MAD relaxed them, and then, with every mass set to 25 u, melted the middle of the stack at 5000 K, held it at 3200 K for 4.5 ps, cooled it to 1400 K in 9 ps and then to 100 K, and relaxed it. r²SCAN in our DFT code at 500 eV (PAW, Γ point, dipole correction) then relaxed it for up to 12 steps, towards 0.12 eV/Å. Atoms tagged 0 stayed where the potentials put them, and those tagged 2 moved as one body. The undoped stacks' and crystalline oxides' values were calculated beforehand in our DFT code, with the same PAW files. A threshold shift is the vacuum step of a blank, which is the same stack with a layer of HfO₂, less this stack's. The learned potential is poor for open 4f shells, so it melted La in place of Pm, and only the DFT relaxation tells the two apart. There Pm is trivalent, with its 4f electrons held in the core, so their levels are left out of the gap.", "check_against_measurements": "This method missed its check: for six elements, differences between mean shifts were 0.32 V off, where 0.25 was allowed and predicting no change gives 0.44. That supports a large change's direction, and not its size. The other quantities are unchecked. No measured shift was compared for Ac. No measured shift was compared for Pm.", "limits": "There is no silicon channel, gate metal or fixed charge, and the layer was put at the interface by hand. The potentials have no explicit long-range electrostatics. PET-MAD's energies favour large dipoles more than r²SCAN's do, so it probably exaggerates differences between layers. The slab's free faces can set its gap. The melt's height is fixed by an assumed volume for each oxide, which the added thickness mostly repeats.", "note": "This is one small glass. Its step scatters from glass to glass by 0.6 to 1.2 V, depending on the layer, so only the mean of many is a prediction. A state's shares are as our DFT code divides it among the atoms, and another division would give other shares.", "caution": "Some of these results are doubtful; see the notes after them.", "zero_of_the_shifts": "The blank only adds HfO₂ to HfO₂, which should shift nothing, yet its vacuum step lies 0.26 ± 0.05 V from that of the stack with no layer, for an unknown cause. So the zero of these shifts is unsure by about that much, and those from the blank were mostly more negative than the measured ones.", "threshold_shift_of_all_cells_V": {"mean": -0.536, "standard_error": 0.059, "cells": 127, "mean_from_the_stack_with_no_layer": -0.267}, "r2SCAN": {"vacuum_step_hafnia_less_silica_eV": 0.263, "slab_gap_eV": 3.193, "highest_filled_state_shares": {"O": 0.96, "Si": 0.0, "Hf": 0.04, "Ac": 0.01, "Pm": 0.0}, "lowest_empty_state_shares": {"O": 0.6, "Si": 0.38, "Hf": 0.0, "Ac": 0.01, "Pm": 0.0}, "threshold_shift_V": -1.529, "largest_force_left_eV_per_angstrom": 0.109, "dopants": {"Ac": {"effective_coordination_number": 5.44, "oxygen_bond_angstrom": 2.515, "share_of_its_oxygens_on_Si": 0.48, "share_of_its_oxygens_on_Hf": 0.52}, "Pm": {"effective_coordination_number": 5.9, "oxygen_bond_angstrom": 2.4, "share_of_its_oxygens_on_Si": 0.77, "share_of_its_oxygens_on_Hf": 0.31}}, "Si_O_Si_bridges": 42, "oxygens_on_one_Si": 13, "O_O_bonds": 0}, "structure_from_the_learned_potentials": {"cell_angstrom": [10.5, 10.5, 30.0], "elements": "O O Si O O O O O O Si Si O Si Si Si O O O Si O O O Si O O O Si Si O O Si O O O Si O Si O O Si O O O O O Si O Si O Si Si O O Si Si Si O O O O O Si O O O O Si Si O O O O Hf O O Hf Hf O O Hf O O O Hf O O O O O O O O O Hf O O O Hf Hf O O Hf O Hf O O Hf O Hf O Hf O O O Hf O Hf Hf O O O O O Hf Hf O Hf Hf Hf Hf O O O O O O Hf O O O O Hf O O O O Ac Pm O O O Ac Ac O O O Ac O Ac O O Ac O Pm", "tags": "01111011100000101111101111100001011011100010001001100011011011101101010121122121111122211211222211222111122221212111122222112112111111221122222211111111111111111111", "positions_angstrom": [[4.499, 5.243, 8.111], [2.043, 2.28, 9.62], [7.671, 9.398, 15.639], [5.339, 1.298, 14.666], [2.3, 9.583, 14.111], [5.368, 9.921, 7.941], [6.334, 9.669, 16.492], [0.923, 0.033, 10.759], [8.652, 6.873, 10.849], [0.792, 3.009, 8.762], [7.914, 2.068, 6.487], [8.447, 5.785, 8.621], [2.76, 0.124, 5.747], [0.438, 2.083, 5.977], [7.525, 6.377, 9.801], [2.792, 8.955, 5.334], [1.091, 6.89, 10.79], [10.049, 8.801, 11.868], [10.186, 4.902, 13.327], [6.335, 7.351, 9.105], [3.04, 7.546, 12.558], [0.823, 3.657, 5.592], [5.917, 0.144, 13.654], [6.195, 1.162, 9.921], [10.341, 0.074, 13.461], [7.887, 2.702, 11.139], [2.322, 0.739, 10.383], [3.788, 9.513, 8.135], [1.086, 4.467, 8.043], [6.609, 2.054, 5.482], [2.963, 7.455, 6.164], [4.842, 9.49, 13.359], [4.731, 3.863, 5.857], [8.069, 7.865, 15.443], [5.094, 6.265, 9.333], [4.02, 1.155, 5.328], [2.663, 6.619, 11.252], [10.295, 6.562, 13.025], [4.91, 3.623, 13.163], [8.201, 5.135, 7.164], [9.337, 1.757, 5.734], [6.716, 5.608, 6.595], [10.301, 1.883, 11.934], [8.079, 3.522, 7.191], [2.84, 0.066, 7.366], [6.01, 0.874, 8.357], [6.209, 5.338, 10.249], [5.057, 2.26, 6.015], [9.622, 5.495, 6.393], [9.497, 3.025, 11.154], [7.336, 1.175, 11.132], [3.342, 8.028, 7.641], [1.396, 0.926, 5.287], [5.08, 5.308, 6.582], [3.535, 8.601, 13.823], [10.141, 7.26, 11.525], [7.493, 1.018, 7.678], [3.112, 1.357, 11.667], [2.953, 5.079, 11.645], [1.676, 6.366, 6.181], [3.822, 6.893, 10.088], [5.096, 2.956, 14.639], [9.945, 3.11, 9.599], [4.261, 6.503, 5.784], [3.307, 10.103, 9.646], [9.788, 4.458, 11.793], [0.707, 5.04, 6.531], [10.115, 0.022, 11.827], [0.707, 1.94, 7.559], [8.99, 10.249, 16.247], [5.08, 1.998, 7.628], [8.574, 0.166, 11.113], [9.005, 4.691, 23.174], [5.996, 1.872, 19.699], [7.482, 10.163, 18.933], [3.754, 2.105, 24.28], [7.254, 2.106, 24.282], [5.535, 10.189, 21.113], [5.502, 6.054, 24.655], [1.817, 9.393, 18.554], [10.328, 10.256, 18.909], [3.776, 5.138, 19.041], [8.864, 7.413, 20.839], [8.883, 8.688, 19.327], [0.25, 8.828, 22.898], [9.006, 3.249, 24.704], [3.753, 8.827, 22.895], [3.832, 10.063, 18.821], [3.542, 3.068, 15.178], [3.757, 6.106, 22.696], [0.346, 2.351, 19.077], [10.311, 6.45, 16.023], [7.248, 8.826, 22.897], [8.998, 9.94, 23.181], [7.251, 6.107, 22.696], [8.999, 0.806, 24.654], [0.096, 5.168, 18.74], [0.311, 6.371, 20.632], [5.501, 9.944, 23.184], [7.258, 3.577, 22.888], [2.002, 3.247, 24.698], [0.054, 0.963, 20.563], [0.559, 2.296, 15.903], [5.122, 3.742, 19.484], [9.072, 4.9, 20.993], [0.254, 6.108, 22.695], [5.506, 4.694, 23.173], [5.502, 0.809, 24.661], [0.25, 7.35, 24.284], [9.05, 10.077, 21.056], [3.752, 7.352, 24.284], [6.273, 0.992, 12.323], [8.997, 8.495, 24.709], [4.842, 3.039, 17.624], [9.188, 3.708, 19.326], [1.907, 5.063, 21.037], [7.173, 6.194, 20.451], [0.252, 2.104, 24.278], [2.001, 6.052, 24.651], [3.756, 3.576, 22.886], [2.002, 0.805, 24.651], [0.249, 0.857, 22.695], [5.398, 7.246, 20.207], [7.256, 0.7, 20.626], [7.248, 7.351, 24.285], [3.918, 7.547, 14.978], [1.17, 6.585, 17.423], [2.001, 9.939, 23.179], [10.23, 1.184, 17.24], [3.447, 6.447, 20.56], [1.885, 7.631, 20.894], [8.799, 2.129, 20.573], [1.934, 0.053, 20.725], [1.314, 8.544, 16.752], [3.759, 0.857, 22.697], [2.001, 8.494, 24.707], [3.886, 0.72, 20.477], [0.178, 7.751, 18.958], [7.249, 0.857, 22.698], [0.254, 3.577, 22.884], [5.499, 8.498, 24.713], [2.005, 4.691, 23.173], [9.002, 6.054, 24.653], [5.504, 3.251, 24.699], [8.982, 4.591, 14.299], [3.496, 2.553, 19.968], [1.619, 1.678, 13.889], [0.113, 8.569, 14.739], [2.881, 7.54, 18.523], [5.625, 4.842, 21.108], [1.714, 0.622, 17.486], [2.463, 3.185, 17.618], [5.148, 8.138, 17.958], [7.336, 10.093, 14.184], [7.255, 4.594, 19.019], [1.122, 4.286, 13.72], [8.17, 5.485, 16.203], [8.714, 2.65, 17.567], [6.54, 1.566, 17.179], [7.571, 7.308, 18.582], [6.297, 3.623, 15.457], [4.39, 3.269, 10.983], [2.39, 5.337, 16.489], [3.139, 5.355, 14.329]]}, "structure_after_r2SCAN": {"cell_angstrom": [10.5, 10.5, 30.0], "elements": "O O Si O O O O O O Si Si O Si Si Si O O O Si O O O Si O O O Si Si O O Si O O O Si O Si O O Si O O O O O Si O Si O Si Si O O Si Si Si O O O O O Si O O O O Si Si O O O O Hf O O Hf Hf O O Hf O O O Hf O O O O O O O O O Hf O O O Hf Hf O O Hf O Hf O O Hf O Hf O Hf O O O Hf O Hf Hf O O O O O Hf Hf O Hf Hf Hf Hf O O O O O O Hf O O O O Hf O O O O Ac Pm O O O Ac Ac O O O Ac O Ac O O Ac O Pm", "tags": "01111011100000101111101111100001011011100010001001100011011011101101010121122121111122211211222211222111122221212111122222112112111111221122222211111111111111111111", "positions_angstrom": [[4.499, 5.243, 8.111], [2.05, 2.271, 9.612], [7.508, 9.102, 15.594], [5.184, 1.092, 14.689], [2.114, 9.334, 14.308], [5.368, 9.921, 7.941], [6.188, 9.284, 16.492], [0.841, 0.008, 10.644], [8.533, 6.591, 10.966], [0.792, 3.009, 8.762], [7.914, 2.068, 6.487], [8.447, 5.785, 8.621], [2.76, 0.124, 5.747], [0.438, 2.083, 5.977], [7.466, 6.23, 9.838], [2.792, 8.955, 5.334], [0.985, 6.537, 10.759], [9.988, 8.607, 11.344], [10.016, 4.824, 13.372], [6.277, 7.255, 9.21], [2.767, 7.675, 12.359], [0.823, 3.657, 5.592], [5.74, -0.044, 13.652], [6.142, 1.132, 9.924], [10.222, -0.409, 13.309], [7.844, 2.572, 11.179], [2.261, 0.704, 10.374], [3.788, 9.513, 8.135], [1.086, 4.467, 8.043], [6.609, 2.054, 5.482], [2.963, 7.455, 6.164], [4.622, 9.337, 13.373], [4.731, 3.863, 5.857], [8.019, 7.613, 15.334], [5.044, 6.164, 9.392], [4.02, 1.155, 5.328], [2.547, 6.474, 11.304], [10.208, 6.505, 13.05], [4.797, 3.547, 13.382], [8.201, 5.135, 7.164], [9.337, 1.757, 5.734], [6.716, 5.608, 6.595], [10.188, 1.69, 12.002], [8.079, 3.522, 7.191], [2.84, 0.066, 7.366], [6.01, 0.874, 8.357], [6.159, 5.169, 10.221], [5.057, 2.26, 6.015], [9.622, 5.495, 6.393], [9.469, 2.877, 11.204], [7.256, 1.056, 11.167], [3.342, 8.028, 7.641], [1.396, 0.926, 5.287], [5.08, 5.308, 6.582], [3.309, 8.392, 13.774], [10.073, 7.05, 11.474], [7.493, 1.018, 7.678], [3.004, 1.263, 11.707], [2.924, 5.021, 11.895], [1.676, 6.366, 6.181], [3.72, 6.663, 10.123], [4.911, 2.741, 14.796], [9.961, 3.019, 9.644], [4.261, 6.503, 5.784], [3.291, 10.091, 9.632], [9.756, 4.316, 11.828], [0.707, 5.04, 6.531], [10.023, -0.245, 11.695], [0.707, 1.94, 7.559], [8.833, 9.93, 16.234], [5.08, 1.998, 7.628], [8.459, 0.019, 11.063], [8.691, 4.225, 23.318], [5.757, 1.425, 19.801], [7.09, 9.584, 19.102], [3.439, 1.638, 24.423], [6.939, 1.639, 24.425], [5.212, 9.754, 21.266], [5.188, 5.587, 24.798], [1.566, 8.999, 18.731], [9.983, 9.852, 19.02], [3.503, 4.672, 19.185], [8.576, 6.942, 20.984], [8.619, 8.221, 19.48], [-0.065, 8.361, 23.042], [8.692, 2.783, 24.847], [3.439, 8.36, 23.039], [3.545, 9.689, 18.991], [3.334, 2.801, 15.258], [3.443, 5.639, 22.84], [0.097, 1.955, 19.268], [10.148, 6.173, 16.078], [6.933, 8.359, 23.04], [8.684, 9.473, 23.325], [6.937, 5.641, 22.84], [8.684, 0.339, 24.797], [-0.176, 4.774, 18.823], [0.048, 5.922, 20.777], [5.187, 9.477, 23.328], [6.944, 3.11, 23.031], [1.688, 2.78, 24.841], [-0.26, 0.527, 20.689], [0.366, 1.86, 15.993], [4.877, 3.285, 19.607], [8.795, 4.424, 21.137], [-0.061, 5.641, 22.838], [5.192, 4.227, 23.316], [5.188, 0.342, 24.804], [-0.064, 6.884, 24.428], [8.746, 9.611, 21.195], [3.438, 6.885, 24.428], [6.152, 0.835, 12.33], [8.683, 8.029, 24.852], [4.574, 2.595, 17.752], [8.945, 3.267, 19.451], [1.604, 4.603, 21.177], [6.904, 5.696, 20.594], [-0.063, 1.637, 24.422], [1.687, 5.585, 24.794], [3.441, 3.109, 23.03], [1.687, 0.338, 24.795], [-0.065, 0.39, 22.838], [5.162, 6.79, 20.411], [6.946, 0.218, 20.755], [6.934, 6.884, 24.429], [3.68, 7.158, 14.74], [0.948, 6.224, 17.546], [1.687, 9.472, 23.323], [10.018, 0.791, 17.357], [3.184, 5.991, 20.671], [1.607, 7.155, 21.082], [8.488, 1.654, 20.668], [1.62, -0.402, 20.869], [1.083, 8.198, 16.911], [3.445, 0.39, 22.84], [1.687, 8.028, 24.85], [3.564, 0.306, 20.646], [-0.057, 7.359, 19.134], [6.935, 0.39, 22.841], [-0.061, 3.11, 23.028], [5.184, 8.031, 24.857], [1.691, 4.224, 23.316], [8.688, 5.587, 24.796], [5.19, 2.785, 24.843], [8.711, 4.544, 14.219], [3.249, 2.135, 20.143], [1.409, 1.329, 13.929], [-0.067, 8.259, 14.938], [2.658, 7.143, 18.715], [5.325, 4.376, 21.258], [1.465, 0.253, 17.728], [2.207, 2.826, 17.737], [5.039, 7.914, 18.256], [7.14, 9.858, 14.177], [6.979, 4.109, 19.18], [0.898, 4.172, 13.862], [7.948, 5.224, 16.252], [8.507, 2.21, 17.697], [6.327, 1.194, 17.263], [7.346, 6.817, 18.682], [6.11, 3.327, 15.683], [4.38, 3.181, 11.174], [2.176, 5.029, 16.603], [2.9, 5.013, 14.455]]}, "notes_on_the_results": {"known_limit": "Where our DFT code holds a lanthanide's 4f shell in the core, it uses pslibrary's PAW files with an added f projector. That projector was set by agreement with VASP, so a repeat in VASP isn't wholly independent. "}, "run_times": ["melt and quench of 2 cells with the learned potential PET-MAD, 64 runs (164 atoms): 2,032 to 6,404 s each on 4 vCPUs (AMD EPYC, Intel Xeon).", "r²SCAN relaxation in our DFT code, 127 runs (164 atoms): 385 to 2,608 s each on 16 vCPUs (AMD EPYC, Intel Xeon).", "HSE06 single point in our DFT code, 4 runs (164 atoms): 927 to 1,540 s each on 16 vCPUs (AMD EPYC)."]}